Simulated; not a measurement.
{"formula": "CsTl2NbF8", "space_group": "P2/m", "property": "relaxed structure and formation energy", "method": {"name": "r²SCAN", "program": "our DFT code", "known_error": "On oxides and halides in our tests, it missed measured formation enthalpies by 0.07 eV per atom and volumes by 1% on average. Its competing phases and elements may have used any of our builds. Put on one zero, their energies agreed within 0.13 meV per atom in nine of ten, but about one magnetic run in fifty ended in another state."}, "notes": ["A learned potential took the relaxation's first steps, and DFT finished it. No distortion of lower symmetry was looked for, except any that an order of spins or orbitals brings, so the crystal may be unstable against one.", "The values with spin–orbit coupling rest on a further run, with no atom moved. All the others leave it out. In our tests on six compounds, our DFT code and VASP differed by 0.01 eV per atom on average in the coupling's effect on the formation energy.", "The hull is built from a list of measured and predicted phases of these elements, in the same method. Most of those were relaxed by a learned potential and then loosely by DFT, which in a few left the potential's cell as it was.", "In our tests the cohesive energies of 22 transition metals missed by 0.4 eV per atom on average, and a compound carries its elements' errors in proportion.", "Without spin–orbit coupling, which lowers free atoms of Tl, Pb, Bi and Po, the cohesive energy is too high.", "A label such as F1 counts that element's sites, in the structure's order.", "The formation energy is relative to bcc Cs, hcp Tl, bcc Nb and F₂ molecules.", "Our list of phases has no other structure of this formula, so none was compared.", "The gap of a halide in r²SCAN is typically 25 to 35% too narrow, by our tests."], "values": {"formation_energy_eV_per_atom": -2.848, "energy_above_hull_meV_per_atom": 80, "cohesive_energy_eV_per_atom": 4.37, "band_gap_eV": 2.99, "gap_is_direct": false, "least_direct_gap_eV": 3.04, "density_g_per_cm3": 4.83, "volume_Å3_per_atom": 22.55, "magnetic_order": "none", "formation_energy_with_spin_orbit_eV_per_atom": -2.818, "band_gap_with_spin_orbit_eV": 3.01, "least_direct_gap_with_spin_orbit_eV": 3.05, "dimensions_of_bonding": 3, "is_polar": false, "nearest_neighbours_Å": {"Nb–F": 1.89, "Tl–F": 2.44, "Cs–F": 3.0}, "neighbours": {"Cs": "8 F (2 at 3.00, 2 at 3.12 and 4 at 3.13 Å)", "Tl": "2 F at 2.44 Å (74° apart) [2 more F at 3.08 Å]", "Nb": "6 F (2 at 1.89 and 4 at 1.91 Å) [NbF₆ octahedron]", "F1": "2 Tl at 2.44 Å (106° apart) and 2 Cs at 3.00 and 3.12 Å", "F2": "1 Nb at 1.89 Å", "F3": "1 Nb at 1.91 Å and 1 Cs at 3.13 Å"}, "shortest_distances_of_other_pairs_Å": {"Tl–Tl": 3.9}, "lowest_mixture_of_other_formulas": [{"formula": "Tl3NbF8", "space_group": "P6_3mc", "share_of_atoms": 0.5, "formation_energy_eV_per_atom": -2.725, "structure_is_by_analogy": true}, {"formula": "Cs2NbF7", "space_group": "P2_1/c", "share_of_atoms": 0.417, "formation_energy_eV_per_atom": -3.379, "structure_is_by_analogy": true}, {"formula": "TlF", "space_group": "Pbcm", "share_of_atoms": 0.083, "formation_energy_eV_per_atom": -1.882, "structure_is_from": "the Materials Project"}], "energy_above_that_mixture_meV_per_atom": 80}, "structure": {"cell": {"a": 4.873, "b": 8.423, "c": 6.614, "beta": 94.45}, "sites": [["Cs", "1a", 0, 0, 0], ["Tl", "2l", 0.5, 0.2313, 0.5], ["Nb", "1b", 0, 0.5, 0], ["F", "2m", 0.4858, 0, 0.7201], ["F", "2n", 0.3398, 0.5, 0.1598], ["F", "4o", 0.1221, 0.3367, 0.8268]], "relaxed_in": "r²SCAN", "before_relaxation": {"source": "a calculated one from the Alexandria database", "space_group": "P2/m", "cell": {"a": 5.016, "b": 8.611, "c": 6.634, "beta": 95.48}, "sites": [["Cs", "1a", 0, 0, 0], ["Tl", "2l", 0.5, 0.2284, 0.5], ["Nb", "1b", 0, 0.5, 0], ["F", "2m", 0.4903, 0, 0.7243], ["F", "2n", 0.3398, 0.5, 0.1633], ["F", "4o", 0.1171, 0.3373, 0.8241]]}}, "notes_on_the_results": {"notes": ["No moments survive from a start with parallel spins.", "The band gap is indirect, from the zone-boundary point k = (0.5, 0, −0.5) to the zone-boundary point k = (0.5, 0, 0). The least direct gap lies at the zone-boundary point k = (0.5, 0, −0.5). Here k is in the reciprocal axes of the conventional cell."]}, "run_times": {"relaxation_and_ground_state": ["The learned potential PET-MAD, first guess at the structure, which DFT may not use (12 atoms): 12 s on 4 vCPUs (Intel Xeon).", "Our DFT code, r²SCAN single point, 3 runs (12 atoms): from 11 s (24 k-points) to 29 s (144 k-points) on 4 vCPUs (Intel Xeon), summing to 58 s.", "Our DFT code, r²SCAN relaxation (12 atoms, 36 k-points, 6 steps): 22 s on 4 vCPUs (Intel Xeon).", "Our DFT code, r²SCAN single point with band energies (12 atoms, 36 k-points, bands at 101 k-points): 10 s on 16 vCPUs (Intel Xeon).", "Our DFT code, r²SCAN single point with band energies, 2 runs (12 atoms, 36 k-points): 20 s (bands at 27 k-points) and 25 s (bands at 50 k-points) on 4 vCPUs (Intel Xeon).", "Our DFT code, r²SCAN+SOC single point with band energies (12 atoms, 24 k-points, bands at 13 k-points): 9 s on 16 vCPUs (Intel Xeon).", "Together these used 14 vCPU-minutes."]}}